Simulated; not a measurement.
{"formula": "Ca3H5Br", "space_group": "Cmcm", "property": "spin–orbit splittings at the band edges", "method": {"name": "r²SCAN with spin–orbit coupling", "program": "dft", "known_error": "In our tests on 11 semiconductors with no atom heavier than tellurium, r²SCAN's split-off energies were typically 5% under the measured ones (in Carrier and Wei, arXiv:cond-mat/0403409), while its gaps are usually too narrow, and its spin splittings have had only one test against measurement (Sakano et al., arXiv:1205.3005)."}, "notes": ["The bands, and so the gap, were made self-consistent with spin–orbit coupling, with no atom moved.", "The crystal has an inversion, which with time reversal keeps every level twofold, so no band's spins are split.", "Coordinates of k are in the reciprocal axes of the conventional cell.", "The remaining notes are on the crystal's structure and ground state.", "The gap in r²SCAN is typically 20 to 30% too narrow, by our tests."], "values": {"r²SCAN_gap_without_the_coupling_eV": 2.65, "r²SCAN_gap_with_the_coupling_eV": 2.65, "valence_top_at": "zone-boundary point k = (0, 1, 0)", "conduction_bottom_at": "near k = (0.53, 0, 0)", "valence_spin_splitting_meV": 0, "valence_spin_splitting_coefficient_α_eV_Å": 0, "conduction_spin_splitting_meV": 0, "conduction_spin_splitting_coefficient_α_eV_Å": 0}, "structure": {"cell": {"a": 3.752, "b": 12.339, "c": 10.989}, "sites": [["Ca", "4c", 0, 0.087, 0.25], ["Ca", "8f", 0, 0.3759, 0.0375], ["H", "4a", 0, 0, 0], ["H", "8f", 0, 0.1928, 0.0658], ["H", "8f", 0, 0.4569, 0.6419], ["Br", "4c", 0, 0.8328, 0.25]], "relaxed_in": "r²SCAN", "starting_structure": "a calculated one from the Alexandria database"}, "ground_state": {"method": "r²SCAN", "program": "dft", "energy_above_hull_meV_per_atom": 21, "magnetic_order": "none"}, "notes_on_the_results": {"notes": ["Without the coupling, neither edge is a threefold level that lies clear of the other bands, so no split-off energy is given."]}, "run_times": {"this_property": ["r²SCAN+SOC single point with band energies (18 atoms, 48 k-points, with a search for the band edges over many further k-points): 6 s on 16 vCPUs (AMD EPYC)."]}}